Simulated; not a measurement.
{"formula": "Ca3SnTe4", "space_group": "P4/mmm", "property": "point defect", "of": {"defect": "Ca vacancy", "site": ["Ca", "1a", 0, 0, 0]}, "method": {"name": "r²SCAN+rVV10 supercell at one k-point, searched from several starting structures in PBEsol, corrected for its size, and set against HSE06's band edges", "program": "VASP 6.6.1, with our DFT code for the band edges and the permittivity, and pydefect 0.10.1 for the correction"}, "notes": ["At a charge of 0 or above, the vacancy's holes can bond the anions around it in many ways. So further starting structures brought those anions together, or moved one towards the empty site. The most promising new structures, if any, were also relaxed in r²SCAN+rVV10, and count where it finds them clearly lower. A still lower one isn't ruled out.", "The remaining notes are on the crystal's structure and ground state.", "Without spin–orbit coupling, a narrow gap in r²SCAN+rVV10 of a compound of Sb, Te, Hg or Tl can be too wide as well as too narrow.", "With spin–orbit coupling a gap in r²SCAN+rVV10 is usually too narrow, so it needn't be nearer the real one than the gap without."], "caution": "Some of these results are doubtful; see the notes after them.", "values": {"host_band_gap_eV": 0.97, "stable_charges": [0, -1, -2], "transition_levels": [{"charges": "0/-1", "above_valence_band_eV": 0.0, "below_conduction_band_eV": 0.97, "kind": "shallow acceptor"}, {"charges": "-1/-2", "above_valence_band_eV": 0.0, "below_conduction_band_eV": 0.97, "kind": "shallow acceptor"}], "formation_energy_with_fermi_level_at_valence_band_top_eV": {"0": 0.52, "-1": 0.53, "-2": 0.53}, "formation_energy_with_fermi_level_in_mid_gap_eV": -0.44, "growth_for_these_energies": {"favours_the_defect": "most", "chemical_potentials_from_elements_at_0_K_eV": {"Ca": -3.78}, "in_equilibrium_with": ["the phases into which the crystal would decompose, in its place", "solid CaTe from the Materials Project", "solid SnTe from the Materials Project", "solid Sn₄Te₅ (structure by analogy)"]}, "opposite_growth": {"chemical_potentials_from_elements_at_0_K_eV": {"Ca": -3.29}, "in_equilibrium_with": ["the phases into which the crystal would decompose, in its place", "elemental Sn", "solid CaTe from the Materials Project", "solid SnTe from the Materials Project"], "adds_to_formation_energy_eV": 0.49}}, "structure": {"cell": {"a": 4.486, "c": 12.738}, "sites": [["Ca", "1a", 0, 0, 0], ["Ca", "2h", 0.5, 0.5, 0.2498], ["Sn", "1b", 0, 0, 0.5], ["Te", "1c", 0.5, 0.5, 0], ["Te", "1d", 0.5, 0.5, 0.5], ["Te", "2g", 0, 0, 0.2499]], "relaxed_in": "r²SCAN+rVV10", "starting_structure": "a calculated one, made by putting other elements into a structure from the Materials Project or the Crystallography Open Database and relaxing it with the learned potential PET-OMat"}, "ground_state": {"method": "r²SCAN+rVV10", "program": "our DFT code", "energy_above_hull_meV_per_atom": 12, "magnetic_order": "none"}, "notes_on_the_results": {"notes": ["Charges from +2 to −2 were calculated, in a supercell of 48 atoms whose images lie 10.0 Å apart. There, at one mean-value k-point, away from Γ, VASP relaxed 24 defect structures with PBEsol, and then, with r²SCAN+rVV10, the best at each charge that the defect held. A relaxation stops, often at its first step in the second functional, once it is predicted to gain under 4 meV more in the first or 8 meV in the second, and that gain is counted. One that runs out of steps may have up to 50 meV left. The size correction (after Kumagai and Oba) uses a static permittivity taken as 20 to over 200 by axis. In our DFT code's perturbation theory with r²SCAN a polar vibration is too near zero in frequency to fix the permittivity, and that vibration is taken as real and very soft. Of two sites it is on the one that is lowest at a charge of −2, by 0.04 eV in PBEsol. Its other charges were started only there, and on another site its levels may differ.", "Aligned by the mean electrostatic potential, HSE06's valence-band top lies 0.15 eV below r²SCAN+rVV10's, and its conduction-band bottom 0.03 eV above r²SCAN+rVV10's, whose gap is 0.79 eV with the supercell's settings. These values leave out spin–orbit coupling, which narrows the ground state's gap by 0.14 eV. Unless it is said below, a deep level stays put while those edges move, so its depth changes by that edge's shift.", "The level (0/−1) is shallow: no deeper state of its hole was found by a search that began in PBEsol, and a hydrogen-like model with a calculated band mass of 0.14 free-electron masses binds it by under 0.01 eV. The level (−1/−2) is shallow: no deeper state of its hole was found by a search that began in PBEsol, and a hydrogen-like model with a calculated band mass of 0.14 free-electron masses binds it by under 0.01 eV.", "At a charge of −2, its 6 nearest Te (at first 3.18 Å away) move about 0.05 Å outwards.", "These energies put the crystal 12 meV per atom above its competing phases of other formulas, which is within the functional's error, so it is taken as level with them, which narrows the chemical potentials' range or fixes them.", "With the Fermi level at the valence-band top, the formation energy is 3.03 eV at a charge of +2 and 3.17 eV at +1. By these runs those charges are never stable, and in a larger cell the defect may not keep them.", "With the Fermi level less than 0.71 eV below the conduction-band bottom its energy is below zero, so it would form until it had pushed the Fermi level back."], "on_the_method": {"known_error": "This sort of defect wasn't checked systematically, but donors' levels deeper than 0.1 eV were 0.4 eV from measured ones on average, and anion vacancies' 0.6 eV; formation energies were 0.5 eV off for Schottky and Frenkel pairs, nearly all in halides, and a like calculation of neutral oxygen vacancies was 0.8 eV off."}}, "run_times": {"this_property": ["Our DFT code, r²SCAN single point, 2 runs (8 atoms): 7 s (32 k-points) and 12 s (144 k-points) on 4 vCPUs (AMD EPYC).", "Our DFT code, r²SCAN single point with band energies, 2 runs (8 atoms, 100 k-points): 11 s (bands at 4 k-points) and 20 s (bands at 69 k-points) on 4 vCPUs (AMD EPYC).", "Our DFT code, HSE06 single point with band energies (8 atoms, 72 k-points, bands at 2 k-points): 60 s on 16 vCPUs (Intel Xeon).", "Our DFT code, r²SCAN single point with band energies (8 atoms, 147 k-points, bands at 4 k-points): 13 s on 4 vCPUs (Intel Xeon).", "Our DFT code, r²SCAN DFPT Γ-point phonons, permittivity and Born charges with their ground state (8 atoms, 100 k-points, 972-point k-mesh for the density and further k-points of its own for the field's response): 2.0 min on 16 vCPUs (Intel Xeon).", "Our DFT code, r²SCAN DFPT Γ-point phonons with their ground state (8 atoms, 384 k-points): 84 s on 16 vCPUs (Intel Xeon).", "pydefect, finite-size charge corrections, 23 runs: 2 to 6 s each on 4 vCPUs, summing to 79 s.", "Its runs, timed or not, include those on the perfect crystal, and any on an element, but not those behind its hull of competing phases."]}}